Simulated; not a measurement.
{"material": "amorphous SiO₂/largely crystalline HfO₂ with an oxide layer of 75% Mo and 25% Pb", "family": "dipole layers between amorphous silica and largely crystalline hafnia", "design": {"dopant": "Mo", "codopant": "Pb", "share": 25}, "added_cations_1e14_per_cm2": {"Mo": 5.44, "Pb": 1.81}, "method": "Learned potentials made this structure. NEP89 quenched the two films, and PET-MAD relaxed them, and then, with every mass set to 25 u, melted the middle of the stack at 5000 K, held it at 3200 K for 4.5 ps, cooled it to 1400 K in 9 ps and then to 100 K, and relaxed it. r²SCAN at 500 eV (PAW, Γ point, dipole correction) then relaxed it for up to 12 steps, towards 0.12 eV/Å. Atoms tagged 0 stayed where the potentials put them, and those tagged 2 moved as one body. The undoped stacks' and crystalline oxides' values were calculated beforehand in the DFT code, with the same PAW files. A threshold shift is the vacuum step of a blank, which is the same stack with a layer of HfO₂, less this stack's.", "check_against_measurements": "This method missed its check: for six elements, differences between mean shifts were 0.32 V off, where 0.25 was allowed and predicting no change gives 0.44. That supports a large change's direction, and not its size. The other quantities are unchecked. No measured shift was compared for Mo. No measured shift was compared for Pb.", "limits": "There is no silicon channel, gate metal or fixed charge, and the layer was put at the interface by hand. The potentials have no explicit long-range electrostatics. PET-MAD's energies favour large dipoles more than r²SCAN's do, so it probably exaggerates differences between layers. The slab's free faces can set its gap. The melt's height is fixed by an assumed volume for each oxide, which the added thickness mostly repeats.", "note": "This is one small glass. Its step scatters from glass to glass by 0.6 to 1.2 V, depending on the layer, so only the mean of many is a prediction. A state's shares are as the DFT code divides it among the atoms, and another division would give other shares.", "zero_of_the_shifts": "The blank only adds HfO₂ to HfO₂, which should shift nothing, yet its vacuum step lies 0.26 ± 0.05 V from that of the stack with no layer, for an unknown cause. So the zero of these shifts is unsure by about that much, and those from the blank were mostly more negative than the measured ones.", "threshold_shift_of_all_cells_V": {"mean": -0.467, "standard_error": 0.072, "cells": 124, "mean_from_the_stack_with_no_layer": -0.209}, "r2SCAN": {"vacuum_step_hafnia_less_silica_eV": -0.949, "slab_gap_eV": 2.423, "highest_filled_state_shares": {"Si": 0.0, "O": 0.94, "Hf": 0.04, "Pb": 0.0, "Mo": 0.01}, "lowest_empty_state_shares": {"Si": 0.0, "O": 0.38, "Hf": 0.02, "Pb": 0.01, "Mo": 0.59}, "threshold_shift_V": -0.744, "largest_force_left_eV_per_angstrom": 0.093, "dopants": {"Mo": {"effective_coordination_number": 3.95, "oxygen_bond_angstrom": 1.789, "share_of_its_oxygens_on_Si": 0.08, "share_of_its_oxygens_on_Hf": 0.56}, "Pb": {"effective_coordination_number": 4.05, "oxygen_bond_angstrom": 2.417, "share_of_its_oxygens_on_Si": 0.25, "share_of_its_oxygens_on_Hf": 0.5}}, "Si_O_Si_bridges": 45, "oxygens_on_one_Si": 6, "O_O_bonds": 0}, "structure_from_the_learned_potentials": {"cell_angstrom": [10.5, 10.5, 31.0], "elements": "Si O O O O O Si O O O O O Si Si O Si O O O Si O O O Si O Si Si Si O O Si Si O Si Si Si O O O Si Si O Si O O Si O O O O O Si O Si O O O O Si O Si O Si O O O O O O O O O O O O O O O Hf Hf O O O O O Hf Hf Hf Hf O O O O O O O Hf O Hf Hf O Hf O Hf Hf O O O O O Hf O O O O O O Hf O O O Hf O O Hf Hf O Hf O O Hf O Hf Hf O Hf O O O O O O Hf Hf O O O O O O O O O O Pb O O O Mo O O O Mo O Pb Mo Mo O Mo O Mo O", "tags": "1101111100111111100001001000011101100010000010000010101010100010111001111112221212212121112122112122222122211121121221121211111222122122111222111111111111111111111111111111", "positions_angstrom": [[9.903, 1.504, 11.915], [0.69, 6.324, 12.384], [5.498, 1.942, 8.005], [5.35, 7.552, 12.056], [9.818, 10.353, 12.218], [3.552, 7.978, 10.159], [2.547, 6.841, 9.604], [2.174, 4.054, 12.705], [8.62, 5.064, 6.905], [3.021, 6.167, 8.211], [3.175, 1.498, 12.553], [7.043, 4.015, 11.182], [4.919, 8.532, 10.823], [7.017, 2.806, 12.287], [4.793, 7.658, 14.69], [6.164, 4.487, 14.702], [8.856, 7.985, 14.056], [2.45, 4.68, 6.002], [6.457, 4.384, 8.234], [3.416, 8.642, 6.466], [3.221, 0.674, 7.645], [8.246, 5.744, 9.47], [1.993, 8.897, 7.262], [6.089, 3.212, 7.182], [9.751, 5.262, 14.205], [8.752, 9.887, 7.527], [2.376, 6.126, 6.696], [6.188, 8.374, 8.017], [5.011, 3.895, 6.179], [3.859, 1.614, 10.104], [2.128, 5.588, 12.213], [4.378, 1.108, 11.546], [9.232, 0.253, 6.228], [8.235, 5.08, 10.93], [9.783, 5.588, 12.63], [0.744, 7.982, 7.788], [3.233, 3.182, 7.998], [9.786, 8.64, 7.7], [1.1, 7.548, 9.323], [7.53, 5.58, 8.021], [8.826, 3.444, 6.806], [0.48, 1.343, 7.845], [0.002, 1.269, 6.285], [3.533, 9.895, 5.436], [2.494, 5.618, 10.647], [3.462, 3.5, 6.398], [7.404, 2.807, 6.335], [4.726, 8.61, 7.399], [8.807, 0.345, 8.846], [3.287, 2.171, 5.491], [5.252, 5.292, 13.602], [3.953, 1.818, 8.546], [0.552, 2.032, 12.913], [2.821, 0.724, 6.038], [3.11, 6.56, 13.035], [9.991, 2.781, 5.878], [5.738, 1.862, 11.988], [9.069, 2.975, 8.348], [4.684, 6.774, 13.319], [6.768, 6.92, 7.599], [9.789, 1.638, 8.905], [0.836, 6.633, 6.858], [2.086, 2.511, 13.254], [7.237, 9.408, 7.353], [4.668, 10.016, 11.446], [10.36, 1.766, 10.394], [8.384, 1.955, 12.169], [3.229, 7.18, 5.785], [1.272, 0.677, 5.524], [9.642, 4.376, 11.495], [6.961, 3.395, 13.784], [6.051, 8.545, 9.643], [9.147, 7.121, 19.654], [8.918, 5.507, 21.893], [9.003, 2.092, 21.964], [10.064, 5.41, 25.515], [2.007, 5.416, 25.554], [7.575, 3.668, 23.746], [2.46, 5.39, 20.082], [0.859, 0.16, 25.135], [0.475, 2.686, 17.426], [10.101, 3.66, 23.558], [2.008, 8.91, 25.554], [6.432, 1.056, 20.727], [4.808, 5.422, 25.496], [10.282, 0.343, 21.328], [3.439, 8.915, 24.02], [7.606, 5.224, 20.132], [0.153, 6.854, 18.226], [6.964, 9.933, 18.534], [4.81, 1.921, 25.498], [8.849, 8.656, 21.893], [10.101, 7.162, 23.558], [4.85, 7.167, 23.538], [9.484, 3.902, 20.026], [6.11, 8.988, 21.397], [8.692, 5.418, 24.042], [9.813, 5.455, 16.992], [8.691, 1.918, 24.042], [0.859, 7.163, 25.137], [7.577, 7.17, 23.747], [6.1, 0.17, 25.13], [4.808, 8.919, 25.494], [2.443, 8.859, 20.112], [0.86, 3.662, 25.137], [2.321, 0.162, 23.736], [4.848, 3.665, 23.542], [8.437, 2.018, 18.542], [4.176, 4.375, 19.544], [3.646, 5.358, 21.868], [6.101, 3.669, 25.129], [3.222, 2.516, 17.659], [1.723, 3.389, 19.745], [7.248, 5.42, 25.559], [3.673, 10.36, 19.792], [2.323, 3.665, 23.74], [10.064, 8.918, 25.514], [7.68, 8.788, 20.145], [6.491, 3.501, 20.016], [2.01, 1.911, 25.554], [6.198, 5.374, 21.685], [6.101, 7.17, 25.127], [1.078, 0.71, 19.553], [0.878, 9.125, 21.4], [5.106, 7.144, 21.376], [8.878, 6.407, 15.566], [3.608, 8.859, 21.91], [3.44, 1.914, 24.022], [7.251, 1.921, 25.564], [7.573, 0.171, 23.748], [4.981, 3.75, 21.37], [7.248, 8.921, 25.56], [3.439, 5.417, 24.022], [4.774, 0.135, 21.399], [2.32, 7.165, 23.735], [8.691, 8.92, 24.041], [7.093, 5.104, 18.167], [0.928, 5.05, 21.64], [3.66, 7.176, 19.934], [4.848, 0.168, 23.541], [10.068, 1.912, 25.511], [10.099, 0.158, 23.555], [10.207, 7.148, 21.516], [5.481, 4.094, 17.967], [6.607, 7.038, 19.944], [2.188, 7.385, 16.055], [0.478, 9.705, 14.832], [4.391, 5.814, 17.076], [3.986, 1.986, 21.855], [1.982, 0.284, 16.848], [8.385, 6.278, 12.066], [1.165, 7.005, 20.137], [5.377, 3.677, 15.864], [1.693, 5.554, 18.184], [4.129, 1.424, 15.878], [7.111, 5.624, 15.353], [4.268, 8.673, 17.367], [2.39, 2.481, 14.819], [7.04, 1.202, 18.985], [0.913, 2.128, 21.666], [8.319, 0.145, 14.623], [8.892, 10.437, 20.067], [3.912, 7.365, 16.346], [1.2, 8.69, 18.312], [1.377, 4.458, 16.134], [10.338, 3.538, 21.523], [0.6, 9.68, 16.81], [9.834, 0.147, 17.27], [1.678, 2.101, 18.524], [9.88, 7.972, 16.635], [9.447, 9.642, 13.891], [5.783, 1.99, 17.934]]}, "structure_after_r2SCAN": {"cell_angstrom": [10.5, 10.5, 31.0], "elements": "Si O O O O O Si O O O O O Si Si O Si O O O Si O O O Si O Si Si Si O O Si Si O Si Si Si O O O Si Si O Si O O Si O O O O O Si O Si O O O O Si O Si O Si O O O O O O O O O O O O O O O Hf Hf O O O O O Hf Hf Hf Hf O O O O O O O Hf O Hf Hf O Hf O Hf Hf O O O O O Hf O O O O O O Hf O O O Hf O O Hf Hf O Hf O O Hf O Hf Hf O Hf O O O O O O Hf Hf O O O O O O O O O O Pb O O O Mo O O O Mo O Pb Mo Mo O Mo O Mo O", "tags": "1101111100111111100001001000011101100010000010000010101010100010111001111112221212212121112122112122222122211121121221121211111222122122111222111111111111111111111111111111", "positions_angstrom": [[9.929, 1.554, 11.94], [0.723, 6.369, 12.35], [5.498, 1.942, 8.005], [5.338, 7.575, 12.015], [9.847, 10.404, 12.228], [3.546, 8.04, 10.115], [2.562, 6.866, 9.601], [2.211, 4.105, 12.711], [8.62, 5.064, 6.905], [3.021, 6.167, 8.211], [3.222, 1.568, 12.579], [7.07, 4.047, 11.228], [4.909, 8.572, 10.804], [7.026, 2.834, 12.326], [4.858, 7.761, 14.647], [6.168, 4.576, 14.706], [9.006, 8.005, 14.008], [2.45, 4.68, 6.002], [6.457, 4.384, 8.234], [3.416, 8.642, 6.466], [3.221, 0.674, 7.645], [8.243, 5.743, 9.473], [1.993, 8.897, 7.262], [6.089, 3.212, 7.182], [9.815, 5.321, 14.209], [8.752, 9.887, 7.527], [2.376, 6.126, 6.696], [6.188, 8.374, 8.017], [5.011, 3.895, 6.179], [3.869, 1.614, 10.104], [2.164, 5.635, 12.226], [4.396, 1.14, 11.556], [9.232, 0.253, 6.228], [8.262, 5.105, 10.947], [9.824, 5.633, 12.629], [0.744, 7.982, 7.788], [3.233, 3.182, 7.998], [9.786, 8.64, 7.7], [1.102, 7.546, 9.32], [7.53, 5.58, 8.021], [8.826, 3.444, 6.806], [0.48, 1.343, 7.845], [0.002, 1.269, 6.285], [3.533, 9.895, 5.436], [2.567, 5.67, 10.669], [3.462, 3.5, 6.398], [7.404, 2.807, 6.335], [4.726, 8.61, 7.399], [8.807, 0.345, 8.846], [3.287, 2.171, 5.491], [5.291, 5.368, 13.574], [3.953, 1.818, 8.546], [0.599, 2.082, 12.91], [2.821, 0.724, 6.038], [3.116, 6.61, 13.084], [9.991, 2.781, 5.878], [5.785, 1.865, 11.953], [9.069, 2.975, 8.348], [4.699, 6.839, 13.314], [6.768, 6.92, 7.599], [9.789, 1.638, 8.905], [0.836, 6.633, 6.858], [2.123, 2.573, 13.289], [7.237, 9.408, 7.353], [4.663, 10.042, 11.458], [10.336, 1.792, 10.4], [8.421, 2.019, 12.248], [3.229, 7.18, 5.785], [1.272, 0.677, 5.524], [9.677, 4.412, 11.499], [6.88, 3.388, 13.833], [6.053, 8.574, 9.635], [9.021, 7.453, 19.701], [8.785, 5.839, 21.949], [8.805, 2.552, 21.99], [9.915, 5.784, 25.565], [1.858, 5.79, 25.604], [7.426, 4.042, 23.796], [2.365, 5.683, 20.154], [0.71, 0.535, 25.185], [0.532, 2.881, 17.501], [9.952, 4.034, 23.607], [1.859, 9.284, 25.604], [6.228, 1.468, 20.728], [4.66, 5.796, 25.546], [10.195, 0.712, 21.395], [3.29, 9.289, 24.07], [7.494, 5.622, 20.167], [0.043, 7.064, 18.287], [6.98, 10.278, 18.572], [4.661, 2.296, 25.548], [8.69, 8.959, 21.94], [9.952, 7.536, 23.608], [4.701, 7.541, 23.587], [9.417, 4.376, 20.012], [5.961, 9.366, 21.429], [8.543, 5.792, 24.092], [9.838, 5.598, 17.02], [8.543, 2.292, 24.092], [0.71, 7.537, 25.186], [7.428, 7.544, 23.796], [5.951, 0.544, 25.179], [4.66, 9.293, 25.544], [2.288, 9.19, 20.177], [0.712, 4.036, 25.186], [2.172, 0.536, 23.786], [4.7, 4.039, 23.591], [8.465, 2.353, 18.632], [4.119, 4.728, 19.595], [3.535, 5.706, 21.915], [5.953, 4.043, 25.179], [3.252, 2.745, 17.727], [1.773, 3.621, 19.756], [7.1, 5.794, 25.609], [3.52, 10.702, 19.807], [2.175, 4.039, 23.789], [9.915, 9.292, 25.564], [7.553, 9.129, 20.221], [6.434, 3.883, 20.055], [1.862, 2.285, 25.604], [6.078, 5.75, 21.736], [5.953, 7.544, 25.176], [0.971, 0.935, 19.653], [0.7, 9.435, 21.457], [4.965, 7.507, 21.422], [8.93, 6.487, 15.553], [3.45, 9.234, 21.952], [3.292, 2.289, 24.072], [7.103, 2.295, 25.614], [7.424, 0.545, 23.798], [4.912, 4.096, 21.42], [7.1, 9.295, 25.61], [3.291, 5.791, 24.072], [4.621, 0.513, 21.425], [2.172, 7.539, 23.785], [8.542, 9.295, 24.09], [7.011, 5.484, 18.186], [0.811, 5.349, 21.719], [3.522, 7.525, 19.982], [4.699, 0.542, 23.591], [9.92, 2.286, 25.56], [9.951, 0.532, 23.605], [10.083, 7.48, 21.571], [5.438, 4.405, 18.022], [6.459, 7.409, 19.993], [2.293, 7.885, 16.1], [0.501, 9.909, 14.86], [4.336, 6.092, 17.105], [3.848, 2.36, 21.903], [1.958, 0.492, 16.987], [8.421, 6.314, 12.064], [1.042, 7.28, 20.21], [5.324, 3.903, 15.908], [1.648, 5.849, 18.243], [4.196, 1.64, 15.995], [7.185, 5.68, 15.296], [4.564, 8.982, 17.267], [2.408, 2.577, 14.854], [7.06, 1.532, 19.056], [0.742, 2.513, 21.678], [8.276, 0.114, 14.604], [8.676, 10.881, 20.278], [4.008, 7.675, 16.342], [1.109, 8.888, 18.371], [1.459, 4.64, 16.26], [10.13, 3.912, 21.568], [0.61, 9.865, 16.832], [9.793, 0.29, 17.255], [1.714, 2.285, 18.614], [9.899, 8.113, 16.621], [9.493, 9.698, 13.902], [5.847, 2.323, 17.957]]}, "run_times": ["melt and quench of 2 cells with the learned potential PET-MAD, 64 runs (172 atoms): 2,298 to 9,386 s each on 4 vCPUs (AMD EPYC, Intel Xeon).", "r²SCAN relaxation, 128 runs (172 atoms): 112 to 1,208 s each on 16 vCPUs (AMD EPYC, Intel Xeon).", "HSE06 single point, 4 runs (172 atoms): 526 to 946 s each on 16 vCPUs (AMD EPYC, Intel Xeon)."]}